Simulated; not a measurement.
{"step": "cyclo[CH(O)CHCHCHCH]* → cyclo[CCHCH(O)CHCH]* + H*", "face": "Ru(10-11)", "about": "Part of a network of reactions for the thermal atomic layer deposition of Ru on itself. The slab was cut from the crystal at rev-vdW-DF2's lattice (a = 2.711, c = 4.276 Å), and is 6.5 Å thick, with its lowest 50% of atoms held. In rev-vdW-DF2 its surface energy is 10% above that of the lowest face that was tried, (0001). In rev-vdW-DF2's tests of this slab with Cl, CO and an adatom, a finer k-mesh than the energies' moved an energy of adsorption by up to 0.02 eV (1.0%), a wider cell (where the site was the same) by 0.008 eV (0.4%), and more held layers by 0.09 eV (4.8%), where the percentages are of those energies' mean size.", "method": "Plane-wave PAW DFT in our DFT code. rev-vdW-DF2 made the structures and vibrations, from starts that learned potentials proposed, and r²SCAN+rVV10, optB88-vdW and RPBE are single points on those structures. optB88-vdW is close kin to rev-vdW-DF2, so their agreement shows little, and RPBE has no dispersion, so it binds large fragments too weakly. A star marks what is adsorbed. Each fragment is alone in its cell on a clean face, where a film that grows is crowded and rough. Energies are electronic, with no zero-point energy unless they say so. The slab is Ru56, with its lowest 28 atoms held, in a cell of 0.93 nm² by 22.5 Å, with a dipole correction. Its k-mesh is 2×2 shifted for structures and 3×3 for energies, which are extrapolated from a Gaussian smearing of 0.2 eV. Each energy had a search for lower electronic states. rev-vdW-DF2's also tested for a magnet, and the other methods have spin only where it found one. Wavenumbers are with the slab held still, so by the reduced mass the stretch of a bond to one of its atoms is too low, by up to about half where that atom is much the lighter. Reactants and products are each at their lowest found, and apart, from runs that aren't among those timed here. Atoms count as bonded within 1.22 times the sum of their covalent radii plus 0.1 Å, and hollows of different stacking aren't told apart.", "search": "The learned potential PET-MAD began 18 scans and 40 guesses with the bonds half made, and refined the lowest, which it also tried at 24 other places. Another learned potential climbed from 32 copies of the lowest tops. DFT tried 2 of the lowest paths, and a lower one may exist. Moves between sites and conformers are taken to be faster than the step. One calculator jumped between all these structures, which is the likely cause of any warning on its trajectory's energy.", "known_errors": ["Against 15 barriers of small molecules on Ru, Rh, Ir and NiAl, derived from measurements (three are those of functionals that match molecular beams, one of them RPBE), the mean absolute error was 0.41 eV (46% of the mean size) in rev-vdW-DF2, 0.50 (55%) in r²SCAN+rVV10, 0.35 (39%) in optB88-vdW and 0.16 (18%) in RPBE. On average rev-vdW-DF2 put the 7 from the gas 0.56 eV (77%) too low, the 5 splittings on the surface 0.29 eV (31%) too low and the 3 recombinations 0.28 eV (22%) too high. In rev-vdW-DF2, 29 differences between them of over 0.2 eV (0.87 on average) were 58% off, and 86% had the right sign. So rev-vdW-DF2 missed our pass mark (0.2 eV and 25%, with differences under 50% off and 85% right in sign). RPBE met it. Trends between faces are barely tested. No measured case had a halogen, a precursor or a large ligand, or was on Mo or a silicide.", "A random 162 steps were searched again on PET-MAD alone, about three times as hard and from another seed. In rev-vdW-DF2 its top was over 0.1 eV lower (about 14% of a typical barrier) in 24, and that much higher in 11. Only 10 of the lower ones were converged saddles that lead to the products, and those were at most 0.5 eV lower.", "As a test of the program alone, VASP made r²SCAN+rVV10 single points on the same structures for 1099 steps of smaller fragments without spin. Its barriers differed from our DFT code's by a mean 0.004 eV (0.6% of their mean size), and by at most 0.03."], "outcome": "The top is a saddle that was converged on DFT's forces, with a negative curvature along its mode. DFT relaxations from its two sides gave the structures before and after it. Those could stop at 0.05 eV/Å, so either may be a shelf and no true minimum.", "top_above_the_reactants_eV": {"rev-vdW-DF2": 0.61, "r²SCAN+rVV10": 0.6, "optB88-vdW": 0.72, "RPBE": 0.62, "range": "0.12 eV, 19% of their mean size (0.12 eV without RPBE)"}, "reaction_energy_eV": {"rev-vdW-DF2": -0.06, "r²SCAN+rVV10": -0.14, "optB88-vdW": 0.06, "RPBE": -0.05, "range": "0.20 eV, of values near zero (0.20 eV without RPBE)", "signs": "differ"}, "rates": {"about": "By transition-state theory, at kT/h over the highest in free energy of the top and the two sides, with no tunnelling, diffusion or count of equivalent paths. Where two fragments meet, a constant is per site, and is to be multiplied by both coverages. The adsorbate's atoms vibrate harmonically on a rigid slab, with imaginary modes and those under 50 cm⁻¹ raised to that, which understates the entropy of what is loosely bound.", "°C": [200, 300, 400], "forward": {"rev-vdW-DF2_zero_point_change_to_the_top_eV": -0.18, "rev-vdW-DF2_prefactor_over_the_top_at_300_°C_per_s": "7.1e+12", "log10_rate_constant_per_s": {"rev-vdW-DF2": [8.2, 9.1, 9.7], "r²SCAN+rVV10": [8.3, 9.2, 9.8], "optB88-vdW": [7.0, 8.1, 8.9], "RPBE": [8.2, 9.1, 9.7], "range": [1.3, 1.1, 0.9], "range_without_RPBE": [1.3, 1.1, 0.9]}}, "backward": {"rev-vdW-DF2_zero_point_change_to_the_top_eV": -0.02, "rev-vdW-DF2_prefactor_over_the_top_at_300_°C_per_s": "1.1e+13", "log10_rate_constant_per_s": {"rev-vdW-DF2": [6.1, 7.4, 8.3], "r²SCAN+rVV10": [5.4, 6.8, 7.8], "optB88-vdW": [6.2, 7.5, 8.3], "RPBE": [6.1, 7.4, 8.3], "range": [0.8, 0.7, 0.5], "range_without_RPBE": [0.8, 0.7, 0.5]}}}, "in_rev-vdW-DF2": {"apart": {"cyclo[CH(O)CHCHCHCH]*": "O to 2 Ru; C to 1 Ru (×4)", "H*": "H to 3 Ru", "cyclo[CCHCH(O)CHCH]*": "O to 1 Ru; C to 1 Ru (×2); C to 2 Ru (×2)"}, "along_the_path": {"before": {"eV_against_the_top_on_the_structures_mesh": -0.5, "parting_C6–H7_Å": 1.13, "bonded": "O to 1 Ru; C to 1 Ru (×2); C to 2 Ru (×2)"}, "top": {"eV_against_the_top_on_the_structures_mesh": 0.0, "parting_C6–H7_Å": 1.63, "bonded": "O to 1 Ru; C to 1 Ru (×2); C to 2 Ru (×2); H to 1 Ru"}, "after": {"eV_against_the_top_on_the_structures_mesh": -0.62, "parting_C6–H7_Å": 3.15, "bonded": "O to 1 Ru; C to 1 Ru (×2); C to 2 Ru (×2); H to 3 Ru"}}, "at_the_top": {"bonds_to_the_slab_Å": {"O1–Ru(s)": [1.94], "C4–Ru(s)": [2.2], "C6–Ru(s)": [2.04, 2.24], "H7–Ru(s)": [1.68], "C8–Ru(s)": [2.23, 2.25], "C10–Ru(s)": [2.17]}, "own_bonds_Å": {"O1–C2": 1.41, "C2–C4": 1.54, "C4–C6": 1.43, "C6–C8": 1.49, "C2–C10": 1.53, "C8–C10": 1.45}, "bader_charge_e": -1.0, "bader_charges_e": {"O1": -0.94, "C2": 0.54, "C4": -0.13, "C6": -0.22, "C8": -0.22, "C10": -0.13}, "work_function_eV": {"clean": 5.2, "with_it": 4.65}, "d_band_centre_of_the_bonded_atoms_when_clean_eV": -1.38, "largest_move_of_a_slab_atom_Å": 0.15, "wavenumbers_cm-1": "857i 118 199 212 332 354 386 391 443 471 559 579 711 750 796 830 848 893 933 969 1000 1027 1111 1172 1211 1258 1269 1290 1748 2642 2850 3057 3071", "structure_Å": "O1 0.00 0.00 2.00; C2 -1.33 -0.08 2.46; H3 -1.28 -0.06 3.57; C4 -2.22 1.06 1.94; H5 -2.14 2.06 2.38; C6 -3.44 0.52 1.44; H7 -4.86 1.22 1.79; C8 -3.39 -0.97 1.57; H9 -4.28 -1.52 1.98; C10 -2.06 -1.34 1.99; H11 -1.88 -2.28 2.52; Ru(s) 0.19 -0.16 0.07; Ru(s) -2.13 1.19 -0.25; Ru(s) -4.81 1.22 0.11; Ru(s) -2.12 -1.53 -0.18; Ru(s) -4.89 -1.57 -0.01"}}, "run_times": ["a search for a fragment's poses with the learned potential PET-MAD (67 atoms): 864 s on 16 vCPUs (Intel Xeon).", "a search for a step's saddles with the learned potential PET-MAD (67 atoms): 661 s on 16 vCPUs (AMD EPYC).", "rev-vdW-DF2 search for a saddle and its ends in our DFT code, with the learned potential PET-MAD choosing the steps (67 atoms): 708 s on 16 vCPUs (Intel Xeon).", "rev-vdW-DF2 relaxation of a slab in our DFT code (56 atoms): 27 s on 16 vCPUs (AMD EPYC).", "rev-vdW-DF2 single point on a slab in our DFT code, with a search for lower electronic states, 3 runs (56 to 67 atoms): 19 to 539 s each on 16 vCPUs (AMD EPYC, Intel Xeon).", "r²SCAN+rVV10 single point on a slab in our DFT code, with a search for lower electronic states, 2 runs (56 to 67 atoms): 134 to 179 s each on 16 vCPUs (AMD EPYC).", "optB88-vdW single point on a slab in our DFT code, with a search for lower electronic states, 2 runs (56 to 67 atoms): 45 to 60 s each on 16 vCPUs (AMD EPYC, Intel Xeon).", "RPBE single point on a slab in our DFT code, with a search for lower electronic states, 2 runs (56 to 67 atoms): 36 to 65 s each on 16 vCPUs (AMD EPYC, Intel Xeon).", "searches for saddles and their ends with a learned potential, and not DFT (67 atoms): 24 s on one shared H100.", "rev-vdW-DF2 force constants of an adsorbate by finite differences in our DFT code, 2 runs (67 atoms): 394 to 461 s each on 16 vCPUs (AMD EPYC)."]}